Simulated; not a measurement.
{"formula": "YCuS2", "space_group": "Pnma", "property": "infrared spectrum", "method": {"name": "r²SCAN, from the harmonic vibrations at Γ and the Born charges", "program": "dft", "known_error": "In our tests of r²SCAN on 200 measured infrared and Raman lines of 41 crystals, half of the frequencies were within 1.6% and nine in ten within 7%, soft ones worst, but no intensity was compared with a measurement."}, "notes": ["By symmetry, the optical modes are 8Ag + 4B1g + 8B2g + 4B3g, seen in Raman spectra alone; 7B1u + 3B2u + 7B3u, seen in infrared spectra alone; and 4Au, seen in neither.", "The lines are at their harmonic, transverse frequencies. Stability away from Γ wasn't calculated. Intensities are areas, averaged over directions and for a mole of the formula as it's written. A relative one has the largest as 100, and is null where symmetry forbids the line. Brackets give the direction of the field that is absorbed. Only the main shares of the kinetic energy are given. A line with no motion named may still stretch bonds.", "The remaining notes are on the crystal's structure and ground state.", "r²SCAN puts Cu's and Ag's filled d levels too high, so such a compound's gap is typically 0.6 to 1.1 eV too narrow, and can close."], "values": {"infrared_active_lines": 17, "strongest_line_cm-1": 203, "its_intensity_km_per_mol": 502, "total_intensity_km_per_mol": 1679, "highest_polar_longitudinal_frequency_cm-1": 374, "lines": [{"frequency_cm-1": 38, "symmetry": "Au", "relative_intensity": null, "raman_active": false, "kinetic_energy": "Cu 47%, Y 31%, S 21%"}, {"frequency_cm-1": 62, "symmetry": "Ag", "relative_intensity": null, "raman_active": true, "kinetic_energy": "Y 35%, Cu 35%, S 30%"}, {"frequency_cm-1": 67, "symmetry": "B3u (∥ a)", "relative_intensity": 0, "raman_active": false, "kinetic_energy": "Cu 55%, S 23%, Y 22%"}, {"frequency_cm-1": 70, "symmetry": "B2u (∥ b)", "relative_intensity": 0, "raman_active": false, "kinetic_energy": "Cu 68%, Y 24%"}, {"frequency_cm-1": 73, "symmetry": "Au", "relative_intensity": null, "raman_active": false, "kinetic_energy": "Cu 50%, Y 38%"}, {"frequency_cm-1": 76, "symmetry": "B3g", "relative_intensity": null, "raman_active": true, "kinetic_energy": "Cu 60%, Y 28%"}, {"frequency_cm-1": 76, "symmetry": "B1u (∥ c)", "relative_intensity": 0, "raman_active": false, "kinetic_energy": "Cu 82%, S 17%"}, {"frequency_cm-1": 77, "symmetry": "B1g", "relative_intensity": null, "raman_active": true, "kinetic_energy": "Cu 80%"}, {"frequency_cm-1": 78, "symmetry": "B2g", "relative_intensity": null, "raman_active": true, "kinetic_energy": "Cu 79%"}, {"frequency_cm-1": 84, "symmetry": "Ag", "relative_intensity": null, "raman_active": true, "kinetic_energy": "Cu 75%, Y 21%"}, {"frequency_cm-1": 85, "symmetry": "B3g", "relative_intensity": null, "raman_active": true, "kinetic_energy": "Y 50%, Cu 35%"}, {"frequency_cm-1": 90, "symmetry": "B1g", "relative_intensity": null, "raman_active": true, "kinetic_energy": "Y 68%, S 16%, Cu 15%"}, {"frequency_cm-1": 91, "symmetry": "B2g", "relative_intensity": null, "raman_active": true, "kinetic_energy": "Cu 75%, S 15%"}, {"frequency_cm-1": 97, "symmetry": "Ag", "relative_intensity": null, "raman_active": true, "kinetic_energy": "Cu 52%, Y 36%"}, {"frequency_cm-1": 100, "symmetry": "B3u (∥ a)", "relative_intensity": 4, "raman_active": false, "kinetic_energy": "Cu 61%, Y 32%"}, {"frequency_cm-1": 125, "symmetry": "B1u (∥ c)", "relative_intensity": 3, "raman_active": false, "kinetic_energy": "Y 66%, Cu 19%"}, {"frequency_cm-1": 132, "symmetry": "B2g", "relative_intensity": null, "raman_active": true, "kinetic_energy": "Y 75%, S 17%"}, {"frequency_cm-1": 138, "symmetry": "B1u (∥ c)", "relative_intensity": 0, "raman_active": false, "kinetic_energy": "Cu 44%, Y 42%"}, {"frequency_cm-1": 162, "symmetry": "B2g", "relative_intensity": null, "raman_active": true, "kinetic_energy": "Y 78%, Cu 17%"}, {"frequency_cm-1": 175, "symmetry": "B3u (∥ a)", "relative_intensity": 3, "raman_active": false, "kinetic_energy": "Y 56%, Cu 34%"}, {"frequency_cm-1": 177, "symmetry": "Ag", "relative_intensity": null, "raman_active": true, "kinetic_energy": "Y 78%"}, {"frequency_cm-1": 203, "symmetry": "B2u (∥ b)", "relative_intensity": 100, "raman_active": false, "kinetic_energy": "S 74%, Y 23%", "motion": "stretches Cu–S"}, {"frequency_cm-1": 205, "symmetry": "Au", "relative_intensity": null, "raman_active": false, "kinetic_energy": "S 80%, Y 17%", "motion": "stretches Cu–S"}, {"frequency_cm-1": 211, "symmetry": "B3u (∥ a)", "relative_intensity": 62, "raman_active": false, "kinetic_energy": "S 72%, Y 15%", "motion": "stretches Cu–S"}, {"frequency_cm-1": 216, "symmetry": "Ag", "relative_intensity": null, "raman_active": true, "kinetic_energy": "S 76%, Cu 16%", "motion": "stretches Cu–S"}, {"frequency_cm-1": 225, "symmetry": "B1u (∥ c)", "relative_intensity": 48, "raman_active": false, "kinetic_energy": "S 66%, Y 17%, Cu 16%", "motion": "stretches Cu–S"}, {"frequency_cm-1": 228, "symmetry": "B2g", "relative_intensity": null, "raman_active": true, "kinetic_energy": "S 89%"}, {"frequency_cm-1": 232, "symmetry": "B1g", "relative_intensity": null, "raman_active": true, "kinetic_energy": "S 94%", "motion": "stretches Cu–S"}, {"frequency_cm-1": 233, "symmetry": "B3g", "relative_intensity": null, "raman_active": true, "kinetic_energy": "S 92%", "motion": "stretches Cu–S"}, {"frequency_cm-1": 234, "symmetry": "Ag", "relative_intensity": null, "raman_active": true, "kinetic_energy": "S 83%"}, {"frequency_cm-1": 240, "symmetry": "B2u (∥ b)", "relative_intensity": 24, "raman_active": false, "kinetic_energy": "S 88%"}, {"frequency_cm-1": 240, "symmetry": "B3g", "relative_intensity": null, "raman_active": true, "kinetic_energy": "S 81%, Y 17%"}, {"frequency_cm-1": 240, "symmetry": "B1u (∥ c)", "relative_intensity": 15, "raman_active": false, "kinetic_energy": "S 93%", "motion": "stretches Cu–S"}, {"frequency_cm-1": 244, "symmetry": "B2g", "relative_intensity": null, "raman_active": true, "kinetic_energy": "S 79%, Cu 15%", "motion": "stretches Cu–S"}, {"frequency_cm-1": 245, "symmetry": "Au", "relative_intensity": null, "raman_active": false, "kinetic_energy": "S 87%"}, {"frequency_cm-1": 246, "symmetry": "B1g", "relative_intensity": null, "raman_active": true, "kinetic_energy": "S 81%, Y 18%"}, {"frequency_cm-1": 247, "symmetry": "B3u (∥ a)", "relative_intensity": 0, "raman_active": false, "kinetic_energy": "S 89%", "motion": "stretches Cu–S"}, {"frequency_cm-1": 259, "symmetry": "B3u (∥ a)", "relative_intensity": 11, "raman_active": false, "kinetic_energy": "S 73%, Y 24%"}, {"frequency_cm-1": 281, "symmetry": "B1u (∥ c)", "relative_intensity": 14, "raman_active": false, "kinetic_energy": "S 75%, Y 24%"}, {"frequency_cm-1": 317, "symmetry": "Ag", "relative_intensity": null, "raman_active": true, "kinetic_energy": "S 94%", "motion": "stretches Cu–S"}, {"frequency_cm-1": 318, "symmetry": "B2g", "relative_intensity": null, "raman_active": true, "kinetic_energy": "S 95%", "motion": "stretches Cu–S"}, {"frequency_cm-1": 325, "symmetry": "Ag", "relative_intensity": null, "raman_active": true, "kinetic_energy": "S 89%"}, {"frequency_cm-1": 325, "symmetry": "B1u (∥ c)", "relative_intensity": 21, "raman_active": false, "kinetic_energy": "S 91%"}, {"frequency_cm-1": 343, "symmetry": "B3u (∥ a)", "relative_intensity": 28, "raman_active": false, "kinetic_energy": "S 96%"}, {"frequency_cm-1": 373, "symmetry": "B2g", "relative_intensity": null, "raman_active": true, "kinetic_energy": "S 85%"}]}, "structure": {"cell": {"a": 13.449, "b": 3.947, "c": 6.245}, "sites": [["Y", "4c", 0.1344, 0.25, 0.0023], ["Cu", "4c", 0.4564, 0.25, 0.1214], ["S", "4c", 0.2978, 0.25, 0.2562], ["S", "4c", 0.4612, 0.25, 0.7461]], "relaxed_in": "r²SCAN", "starting_structure": "a measured one from the Crystallography Open Database"}, "ground_state": {"method": "r²SCAN", "program": "dft", "energy_above_hull_meV_per_atom": 0, "magnetic_order": "none"}, "notes_on_the_results": {"notes": ["The Born charges, as means over directions and each element's atoms, are 4.12 for Y, 0.62 for Cu and −2.37 for S."]}, "run_times": {"this_property": ["r²SCAN DFPT Γ-point phonons, permittivity and Born charges with their ground state (16 atoms, 48 k-points, 384-point k-mesh for the field's response in a reduced basis): 9.0 min on 16 vCPUs (Intel Xeon)."]}}